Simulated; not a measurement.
{"formula": "K3PaV2O8", "space_group": "C2/m", "property": "electric field gradients and quadrupole couplings", "method": {"name": "r²SCAN", "program": "dft", "known_error": "In our tests on 74 crystals, none a known magnet or with a U, 83 quadrupole couplings lay typically 10% from the measured ones, but small ones can be far off, and in four salts with nearly degenerate d orbitals Fe's Mössbauer splittings were mostly 1.6 to 3 times too large."}, "notes": ["The gradients are for atoms at rest. Vzz is the tensor's principal value of largest size. A coupling is the size of eQVzz/h, for the isotope's tabulated quadrupole moment Q (Stone, IAEA, INDC(NDS)-0833, 2021). A site's number counts its element's sites in the structure's order.", "Spin–orbit coupling is left out, which can move the gradients at and beside Pa. In our tests it moved some heavy elements' by next to nothing, and Bi's in Bi₂Se₃ by over half.", "The gradients are those of the magnetic state, whose order, uneven filling of the orbitals or slight distortion can give a site a gradient or an asymmetry that the structure's symmetry forbids. Where it makes a site's atoms differ, the largest is given. An NQR line leaves out the hyperfine field of that order, which would split it.", "The remaining notes are on the crystal's structure and ground state.", "Few compounds of Pa have been made, so a missing competing phase is likelier than usual.", "r²SCAN can choose the wrong magnetic order, or give one to a crystal that really has none."], "caution": "Some of these results are doubtful; see the notes after them.", "values": {"sites": {"K1": {"Vzz_1e21_V_per_m2": -1.36, "asymmetry": 0.47, "isotope": "39K", "quadrupole_coupling_size_MHz": 1.98, "highest_NQR_line_MHz": 1.03}, "K2": {"Vzz_1e21_V_per_m2": -1.33, "asymmetry": 0.2, "isotope": "39K", "quadrupole_coupling_size_MHz": 1.94, "highest_NQR_line_MHz": 0.974}, "Pa": {"Vzz_1e21_V_per_m2": null}, "V": {"Vzz_1e21_V_per_m2": 5.66, "asymmetry": 0.2, "Vzz_axis": "at 58° to its shortest bond (to O)", "isotope": "51V", "quadrupole_coupling_size_MHz": 7.12, "highest_NQR_line_MHz": 1.52}, "O1": {"Vzz_1e21_V_per_m2": 2.65, "asymmetry": 0.27, "isotope": "17O", "quadrupole_coupling_size_MHz": 1.64, "highest_NQR_line_MHz": 0.485}, "O2": {"Vzz_1e21_V_per_m2": 1.79, "asymmetry": 0.04, "isotope": "17O", "quadrupole_coupling_size_MHz": 1.11, "highest_NQR_line_MHz": 0.333}, "O3": {"Vzz_1e21_V_per_m2": -1.83, "asymmetry": 0.81, "isotope": "17O", "quadrupole_coupling_size_MHz": 1.13, "highest_NQR_line_MHz": 0.309}}}, "structure": {"cell": {"a": 10.246, "b": 5.979, "c": 7.589, "beta": 92.61}, "sites": [["K", "2a", 0, 0, 0], ["K", "4i", 0.324, 0, 0.3208], ["Pa", "2c", 0, 0, 0.5], ["V", "4i", 0.3443, 0, 0.7695], ["O", "4i", 0.1797, 0, 0.6549], ["O", "4i", 0.3253, 0, 0.984], ["O", "8j", 0.077, 0.2551, 0.323]], "relaxed_in": "r²SCAN", "starting_structure": "a calculated one from the Alexandria database"}, "ground_state": {"method": "r²SCAN", "program": "dft", "energy_above_hull_meV_per_atom": 76, "magnetic_order": "antiferromagnetic", "kind_of_order_is_decided_in_this_method": false}, "notes_on_the_results": {"notes": ["In 10²¹ V/m², Vzz comes out as +10.7 (asymmetry 0.94) at Pa. That isn't given as a value, since the f shell may be partly filled, and this calculation can't be relied on for which of its orbitals are filled.", "By Löwdin's projections, V's d orbitals hold 3.34 electrons, and dxy + dx²−y² − (dxz + dyz)/2 − dz² is +0.33, with z along the axis of Vzz. These counts move charge from anions to cations, so they compare only between sites with like neighbours, and to about 0.03 electron. A positive imbalance makes Vzz more positive, but uneven p orbitals, which aren't counted, often outweigh it.", "Where the asymmetry is near 1, Vzz's sign and axis say little.", "The remaining notes are on the crystal's structure and ground state.", "The crystal's relaxation began in space group P-3m1 with 14 atoms in the primitive cell, and didn't keep that symmetry.", "The magnetic order is undecided, since the lowest states are too close to rank with confidence.", "Without a U, the gap in r²SCAN of a compound with moments on an open d shell can be several times too narrow."]}, "run_times": {"this_property": ["r²SCAN single point with electric field gradients (28 atoms, 108 k-points, spin-polarised): 55 s on 16 vCPUs (Intel Xeon).", "r²SCAN single point (28 atoms, 108 k-points, spin-polarised): 1.9 min on 16 vCPUs (Intel Xeon).", "Together these used 45 vCPU-minutes."]}}